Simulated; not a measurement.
{"film": "amorphous In–W oxide (In:W = 14:1)", "defect": "a proton", "series": "Protons in whole cells of amorphous oxides, from film to film", "method": "Plane-wave PAW DFT in our DFT code, at the one k-point (¼, ¼, ¼) and at the film's own fixed lattice. r²SCAN found the structures, with the middle of a smooth cutoff at 330 eV in the searches and then at 540 eV. HSE06, DD-PBE0 and HISS are single points at those structures, at 510 eV. DD-PBE0 has 1/ε∞ = 0.24 of exact exchange, by the film's calculated ε∞, and HISS is a double range-separated hybrid. An even number of electrons was relaxed without spin, and then tested for a lower magnetic state in r²SCAN, but in the hybrids' single points only where W has about a fifth or more of r²SCAN's highest filled level. \"HSE06, relaxed\" has each structure converged again in HSE06. The search alone was at the k-point (½, ½, ½). A site is named by the metals about its O in the perfect film. The proton was relaxed from three starts on every O, and from more on the lower ones, with no anneal of the film. The hydride was relaxed in holes throughout the cell, and again about the lowest. No search was made for single electrons on one or two W ions, which r²SCAN may not hold. A minimum or a hop wasn't kept if its atoms that move over 0.5 Å are 20 or more, and form a chain across the cell, and so join their own images. A glass can relax for good when it's disturbed. So at low or limiting minima the defect was undone and the film relaxed, and any gain of over 0.05 eV was added back there, and at each minimum that is nearer to that film than to the first. That test can miss a gain, so a low site may still owe some of its depth to one. It can also find a gain that a form hadn't taken, which puts that form too high. At −1, H was also searched throughout the cell as a hydroxyl beside two electrons that metals trap, mostly by drawing two metals together as the O between them made way, or by making room for a lone pair on any Sn, Sb or Ge. That search was at (¼, ¼, ¼), and passed over any form whose undoing left the glass itself lower. Each such form has its own correction for images. It had no hops, so how fast it arises is unknown. Hops between those minima were then tried in rounds, the likeliest to carry the flow first, by nudged elastic bands or from guessed saddles, and each saddle was converged and relaxed down both sides. It gets the lesser of their gains, and lies no lower than either. A converged elastic band also joins its own ends, at its top, and a low one that failed to was run longer, with twice the images. A band can step over a narrow saddle or a gain, or pass through a minimum or a hop that spans the cell, and so may join its ends too low. The search paired only minima whose O lie within 3.5 Å in the perfect film, and tried at most two hops between two O. But the film can shift two O together, so a last stage also allowed pairs whose O lie further apart, and any hop that was guessed to be low. It tried those that were likely to lower the way across, in up to six rounds. The long-range barrier is the top of the lowest way that was found from a site to its own periodic image, over the cell's lowest site, without the zero-point energy. The diffusivity D is that of one defect in equilibrium on the whole periodic network, as the mean of three axes. The search aims at the lowest way in any direction, so D is often that of one channel, which repeats from cell to cell. Rates are from harmonic transition-state theory with quantum modes and no thermal expansion, times Skodje and Truhlar's tunnelling factor for a parabolic barrier. A prefactor is one saddle's rate divided by exp(−barrier/kT), so it includes the zero-point energy, which the barrier leaves out. Every method's rate has r²SCAN's prefactor, in which any other mode within 15 cm⁻¹ of zero counts as 15. The modes are the whole cell's, at the search's settings. A site's share of the time includes its vibrations' free energy, and a rate from the lowest site counts only for that site's share. Only the sites and saddles that matter most were converged at 540 eV, and have their own hybrids and modes. The rest keep the search's energies, moved as those moved on average, though a hybrid can reorder them by a few tenths of an eV. A step's free energy is never taken as lower than that of either end. Where unconverged minima more than halved D in that way, the weightiest were converged too. A missed hop would make D too low, and a missed deeper site too high. A real film also has rarer and deeper sites than one cell, and other defects that trap, so fewer defects should move more slowly there. A formation energy has the Fermi level at the same method's conduction edge, with the atoms at rest, counts O from ½O₂ and H from ½H₂, and has Kumagai and Oba's correction for a charge's images, as the mean over the cell's converged structures at that charge. The level is the Fermi level at which the lowest forms that were found at the two charges tie, wherever they lie in the cell. It's counted from that edge, so one in the gap is negative. D at the edge is for the Fermi level at the conduction edge, if the proton freely becomes the cell's lowest hydride or, where that was searched, its lowest hydroxyl beside two trapped electrons, which are assumed not to move. It counts H's own three modes in each. A hydride can in fact hop, which may raise it by several decades where the (+1/−1) level is in the gap, while a lower form at −1 would lower it. A metal counts as bonded to O and to H within 2.65 and 2.45 Å for In and 2.55 and 2.25 Å for W. A bond to O is broken or made if it passes that by 0.15 Å on both sides.", "film's_making": "The film is modelled by 6 cubic and periodic cells of 156 atoms, with no surface and no hydrogen of their own. They're fully oxidised (In at +3, W at +6), so no cation dopes them, and they have no carriers. A learned potential cooled each from a melt, at 30 K/ps from 1,900 to 700 K, at no pressure. Its cations began mixed at random, and cells so small can't show whether they would separate. 1 more of this film's cells was dropped for beginning to crystallise. r²SCAN relaxed the cells to zero pressure, though a cube keeps a shear stress, mostly of 1 to 2 GPa, and aged them: it put a vacancy (neutral, and +2) or a proton at each O, or a hydride beside each metal atom, relaxed, undid that and relaxed again, and kept forms that were over 0.04 eV lower with no O–O or metal–metal bond. A wider search can still find lower ones. A sputtered or ALD film isn't made so, and its structure may differ.", "known_errors": "The following tests are of the same methods in amorphous In–Ga–Zn oxides, and not in this film. In six cells of different compositions, r²SCAN's search went on with more starts at every O and about 70% more hops, but within its limits on which minima it pairs. That moved the barrier by at most 0.04 eV (3%), and D at 300 °C by at most 0.4 of a decade. An anneal by a learned potential, of 32 ps at up to 900 K, then led to a deeper site in two, by 0.12 and 0.18 eV (9 and 15% of the barrier, and about a decade in D), or in all six, by up to 0.5, if changes that span the cell count. In 14 cells the lowest site and the two weightiest saddles were converged again in a cell eight times as large, in r²SCAN at the lower cutoff and with no new search. The heights of 27 saddles moved by 0.12 eV (root mean square; 9% of the mean barrier), and by up to 0.3, while 1 didn't converge. None of those cells was of lowered density. Some of a site's depth in a hybrid may be a gain of the film's that r²SCAN lacks. The remaining tests were of single hops in such films. At the full cutoff and with opposite finite differences, 12 hops' r²SCAN prefactors moved by 0.08 of a decade (root mean square; 20%), but the harmonic approximation itself wasn't tested. At the same structures, 31 r²SCAN barriers differed in VASP by 0.05 eV (root mean square; 6%). Against the RPA at the same structures, 36 barriers of defects with H were on average 12% lower in r²SCAN, and 7 to 8% in HSE06 and DD-PBE0, while HISS's scattered by 12%. For 24 of bare vacancies, the root mean square difference was 5% in HSE06 and DD-PBE0, 10% in r²SCAN and 14% in HISS.", "lab_check": "Nothing that this method gives for defects in this film has been checked against measurements. Against six measured amorphous oxides with Sn or Mg, HSE06's gaps were on average 31% too narrow, and HISS's and DD-PBE0's 12 and 15% off (root mean squares). What follows is of the same method in oxides of In, Ga and Zn alone. For H⁺ in crystalline In₂O₃, HSE06's diffusivity at 450 °C was 6 times the measured one, within our bar of 30 times, but its activation energy was 44% (0.21 eV) too high, which misses our bar of 25%. In amorphous InGaZnO₄, HSE06's diffusivity (a geometric mean of eight cells) was off from four measured ones by a factor of 12 (from the logarithms' root mean square), within the bar of 30, being about 12 times too low at 100 °C and 19 times too high at 400. Its activation energy was 54% (0.44 eV) over the slope through those four, which misses the bar of 25%, and the other methods' were 46 to 68% over. The search was widened after the first comparison, in which HSE06 had a factor of 14 and 61%. The four are from one study, by way of a later paper's figure, of films rich in H whose ratio we took to be 1:1:1, and don't lie on one line: deuterium's slope up to 200 °C is 0.89 eV, and H's from 300 °C is 1.29. In crystalline ZnO, where we set no bar as measured slopes disagree, HSE06's diffusivity at 300 °C was about 85 times two measured ones, which traps may lower. Models of films' anneals and transistors' drift that were built on like calculations have missed their tests against measurements.", "cell": {"name": "cell 6", "atoms": "In56 W4 O96", "side_Å": 12.72, "film's_density_g/cm³": 7.04, "defects_per_cm³": "5e+20"}, "search": "432 relaxations and 360 tried hops gave 302 minima and 286 saddles that were kept. Of those, 2 sites and 11 tops were converged at 540 eV and kept, which in r²SCAN at 300 °C have 100% of the defect's time and 85% of the resistance. The main ones are given.", "lowest_sites": [{"site": "O 140 (In3)", "hydrogen": [{"nearest_O_Å": 0.969, "next_O_Å": 2.77, "between_those_O_Å": 3.48, "nearest_O's_metals": "In at 2.23 Å (6 O), In at 2.23 Å (6 O), In at 2.42 Å (6 O)", "Bader_charge_e": 0.59}], "film's_change": {"furthest_move": "In by 0.28 Å"}, "over_the_lowest_eV": {"r²SCAN": 0.0, "HSE06": 0.01, "DD-PBE0": 0.0, "HISS": 0.06, "HSE06, relaxed": 0.0}, "share_of_the_defect's_time_in_r²SCAN": {"100 °C": "85%", "400 °C": "73%"}}, {"site": "O 140 (In3)", "hydrogen": [{"nearest_O_Å": 0.968, "next_O_Å": 2.66, "between_those_O_Å": 2.94, "nearest_O's_metals": "In at 2.22 Å (6 O), In at 2.24 Å (6 O), In at 2.42 Å (6 O)", "Bader_charge_e": 0.58}], "film's_change": {"furthest_move": "In by 0.84 Å", "move_over_0.5_Å": "1 In and 1 O", "bonds_broken": "3 In–O", "bonds_made": "1 In–O"}, "over_the_lowest_eV": {"r²SCAN": 0.05, "HSE06": 0.0, "DD-PBE0": 0.0, "HISS": 0.0, "HSE06, relaxed": 0.02}, "share_of_the_defect's_time_in_r²SCAN": {"100 °C": "15%", "400 °C": "26%"}}], "lowest_way_across_in_r²SCAN": {"steps": 15, "sites": "O 98 (In4), O 144 (In3), O 139 (In3), O 97 (In4), O 136 (In3), O 74 (In3), O 148 (In3), O 98 (In4)"}, "limiting_steps": [{"step": "the proton moves to another O", "top": "a saddle", "sites": ["In3", "In4"], "H_moves_Å": 1.18, "film's_change": {"furthest_move": "O by 1.34 Å", "move_over_0.5_Å": "9 O and 2 In", "bonds_broken": "7 In–O", "bonds_made": "5 In–O"}, "hydrogen": [{"nearest_O_Å": 1.217, "next_O_Å": 1.25, "between_those_O_Å": 2.46, "nearest_O's_metals": "In at 2.16 Å (5 O), In at 2.20 Å (5 O), In at 2.39 Å (6 O)", "Bader_charge_e": 0.6}], "atoms_within_3.5_Å_of_the_moving_H_xyz": "H 0.00 0.00 0.00; O -1.09 -0.12 -0.52; O 1.13 0.26 0.46; In -1.47 1.04 1.53; In 1.82 -1.12 -1.06; In -0.82 0.90 -2.40; O 0.39 -2.64 -0.46; In 1.45 2.45 0.12; In -1.77 -2.21 -0.68; O -0.60 -0.35 2.86; O -0.44 2.76 0.97; O 0.47 2.42 -1.71; O 1.27 0.02 -2.80; In 2.07 0.01 2.44", "imaginary_wavenumber_cm⁻¹": 944, "over_the_lowest_site_eV": {"r²SCAN": 1.48, "HSE06": 1.39, "DD-PBE0": 1.4, "HISS": 1.42, "HSE06, relaxed": 1.4}, "prefactor_from_r²SCAN's_lowest_site_THz": {"100 °C": 40.0, "200 °C": 18.0, "300 °C": 11.0, "400 °C": 7.9}, "share_of_the_network's_resistance_in_r²SCAN": {"100 °C": "48%", "400 °C": "46%"}}, {"step": "the proton moves to another O, with its O–H bond whole at the top", "top": "a saddle", "sites": ["In3", "In4"], "H_moves_Å": 2.96, "film's_change": {"furthest_move": "O by 0.50 Å", "bonds_broken": "1 In–O", "bonds_made": "1 In–O"}, "hydrogen": [{"nearest_O_Å": 0.967, "next_O_Å": 2.28, "between_those_O_Å": 3.24, "nearest_O's_metals": "In at 2.07 Å (5 O), In at 2.14 Å (6 O)", "Bader_charge_e": 0.56}], "atoms_within_3.5_Å_of_the_moving_H_xyz": "H 0.00 0.00 0.00; O 0.19 -0.68 0.66; O -0.50 1.53 -1.61; In -1.73 1.55 0.07; O 1.30 1.70 1.03; In 1.33 -1.83 -0.73; O -0.68 -1.49 -1.89; In -1.10 -2.21 1.21; O 2.33 0.09 -1.58; O -3.08 0.07 -0.11; O -1.69 1.39 2.19; In 3.08 0.69 0.47; O 2.91 -1.40 0.61; In 1.53 1.89 -2.48; In -2.74 -0.85 -2.00", "imaginary_wavenumber_cm⁻¹": 280, "over_the_lowest_site_eV": {"r²SCAN": 1.51, "HSE06": 1.52, "DD-PBE0": 1.52, "HISS": 1.63, "HSE06, relaxed": 1.51}, "prefactor_from_r²SCAN's_lowest_site_THz": {"100 °C": 45.0, "200 °C": 44.0, "300 °C": 44.0, "400 °C": 44.0}, "share_of_the_network's_resistance_in_r²SCAN": {"100 °C": "14%", "400 °C": "5%"}, "sets_the_barrier_in": ["r²SCAN"]}, {"step": "the proton moves to another O", "top": "a saddle", "sites": ["In4", "In4"], "H_moves_Å": 2.86, "film's_change": {"furthest_move": "In by 0.55 Å", "move_over_0.5_Å": "2 In", "bonds_broken": "1 In–O", "bonds_made": "3 In–O"}, "hydrogen": [{"nearest_O_Å": 1.193, "next_O_Å": 1.26, "between_those_O_Å": 2.44, "nearest_O's_metals": "In at 2.15 Å (5 O), In at 2.35 Å (6 O), In at 2.38 Å (5 O)", "Bader_charge_e": 0.58}], "atoms_within_3.5_Å_of_the_moving_H_xyz": "H 0.00 0.00 0.00; O 0.93 0.73 -0.13; O -0.93 -0.85 -0.10; In 1.03 -1.97 0.01; In -0.65 2.05 -0.76; O -1.96 1.35 0.76; O 1.38 -0.80 2.02; In -1.27 -1.03 -2.18; O -0.31 0.91 -2.61; O 0.83 -1.65 -2.15; In 0.59 1.03 2.62; In -2.42 -0.69 1.47; In 1.79 0.39 -2.30; O -0.22 -3.09 1.17; O -0.99 -0.71 3.12; O 3.07 -1.60 -0.07; In 2.95 1.72 0.67", "imaginary_wavenumber_cm⁻¹": 986, "over_the_lowest_site_eV": {"r²SCAN": 1.56, "HSE06": 1.56, "DD-PBE0": 1.56, "HISS": 1.73, "HSE06, relaxed": 1.57}, "prefactor_from_r²SCAN's_lowest_site_THz": {"100 °C": 420.0, "200 °C": 170.0, "300 °C": 99.0, "400 °C": 68.0}, "share_of_the_network's_resistance_in_r²SCAN": {"100 °C": "12%", "400 °C": "2%"}}, {"step": "the proton turns on its O", "top": "a saddle", "sites": ["In3"], "H_moves_Å": 2.72, "film's_change": {"furthest_move": "O by 0.73 Å", "move_over_0.5_Å": "1 O", "bonds_broken": "1 In–O"}, "hydrogen": [{"nearest_O_Å": 0.974, "next_O_Å": 2.12, "between_those_O_Å": 2.9, "nearest_O's_metals": "In at 2.07 Å (6 O), In at 2.34 Å (6 O), In at 2.61 Å (6 O)", "Bader_charge_e": 0.55}], "atoms_within_3.5_Å_of_the_moving_H_xyz": "H 0.00 0.00 0.00; O 0.20 0.63 0.71; O -1.22 -0.02 -1.73; In 0.83 0.73 -1.82; In -1.41 -0.21 1.71; O 1.63 -1.12 -1.28; O -1.01 -2.06 0.60; In 0.59 -2.72 -0.57; In -0.20 2.93 0.70; O 0.37 2.76 -1.35; O 2.91 1.27 -0.88; O -3.37 -0.22 0.56; O -1.08 2.03 2.60; O -0.16 -1.46 3.15", "imaginary_wavenumber_cm⁻¹": 436, "over_the_lowest_site_eV": {"r²SCAN": 1.54, "HSE06": 1.51, "DD-PBE0": 1.51, "HISS": 1.58}, "prefactor_from_r²SCAN's_lowest_site_THz": {"100 °C": 7.5, "200 °C": 7.8, "300 °C": 8.0, "400 °C": 8.2}, "share_of_the_network's_resistance_in_r²SCAN": {"100 °C": "1%", "400 °C": "1%"}, "sets_the_barrier_in": ["HSE06", "DD-PBE0", "HISS", "HSE06, relaxed"], "notes": ["Converging it again in HSE06 moved an atom by 0.7 Å, to another structure, so that has no value."]}], "long-range_barrier_eV": {"r²SCAN": 1.51, "HSE06": 1.51, "DD-PBE0": 1.51, "HISS": 1.58, "HSE06, relaxed": 1.5}, "its_range_across_methods": {"eV": 0.08, "percent_of_their_mean": 5}, "that_barrier_plus_the_lowest_site's_formation_energy_eV": {"r²SCAN": -0.21, "HSE06": -0.07, "DD-PBE0": 0.21, "HISS": 0.28, "HSE06, relaxed": 0.01}, "level_(+1/−1)_between_the_lowest_forms,_with_H⁻_alone_at_−1,_from_the_conduction_edge_eV": {"r²SCAN": 1.42, "HSE06": 1.26, "DD-PBE0": 0.99, "HISS": 0.92, "HSE06, relaxed": 1.19}, "that_level_with_the_lower_of_H⁻_and_a_hydroxyl_beside_two_trapped_electrons_eV": {"r²SCAN": 1.16, "HSE06": 1.0, "DD-PBE0": 0.73, "HISS": 0.72, "HSE06, relaxed": 0.93}, "methods_agree_on_that_one's_sign": true, "note_on_it": "In r²SCAN it rests on a shallow trap, whose electrons the band may take in a larger cell.", "diffusivity": {"100 °C": {"log10_of_D_in_cm²/s": {"r²SCAN": -21.0, "HSE06": -20.9, "DD-PBE0": -20.9, "HISS": -22.2, "HSE06, relaxed": -20.9}, "range_in_decades": 1.4, "log10_of_D_at_the_edge": "the same", "proton's_over_deuteron's_in_r²SCAN": 3.4}, "200 °C": {"log10_of_D_in_cm²/s": {"r²SCAN": -17.0, "HSE06": -16.8, "DD-PBE0": -16.8, "HISS": -17.8, "HSE06, relaxed": -16.8}, "range_in_decades": 1.0, "log10_of_D_at_the_edge": "the same", "proton's_over_deuteron's_in_r²SCAN": 2.7}, "300 °C": {"log10_of_D_in_cm²/s": {"r²SCAN": -14.4, "HSE06": -14.1, "DD-PBE0": -14.2, "HISS": -14.9, "HSE06, relaxed": -14.1}, "range_in_decades": 0.7, "log10_of_D_at_the_edge": "the same", "proton's_over_deuteron's_in_r²SCAN": 2.2}, "400 °C": {"log10_of_D_in_cm²/s": {"r²SCAN": -12.5, "HSE06": -12.3, "DD-PBE0": -12.3, "HISS": -12.8, "HSE06, relaxed": -12.3}, "range_in_decades": 0.6, "log10_of_D_at_the_edge": "the same", "proton's_over_deuteron's_in_r²SCAN": 1.9}}, "Arrhenius_fit_of_D": {"activation_energy_eV": {"r²SCAN": 1.42, "HSE06": 1.43, "DD-PBE0": 1.43, "HISS": 1.56, "HSE06, relaxed": 1.43}, "log10_of_D0_in_cm²/s": {"r²SCAN": -1.9, "HSE06": -1.6, "DD-PBE0": -1.6, "HISS": -1.1, "HSE06, relaxed": -1.6}}, "notes": ["The defect was undone at 22 minima of charge +1, and the film gained under 0.05 eV at each.", "In relaxed HSE06 the barrier rests on a top that has only its HSE06 single point, moved as the others' were.", "At 1 of the converged sites and tops the run in relaxed HSE06 failed or moved away, so the HSE06 single point stands in, plus the others' mean change on relaxing."], "run_times": ["rough r²SCAN relaxations of a search, in our DFT code, 28 runs (156 atoms): 37 to 642 s each on 4 vCPUs (AMD EPYC, Intel Xeon).", "rough r²SCAN searches for saddles, from guesses or nudged elastic bands, with their descents, in our DFT code, 360 runs (157 atoms): 97 to 4,508 s each on 4 vCPUs (AMD EPYC, Intel Xeon).", "r²SCAN relaxation and single point, in our DFT code, 2 runs (157 atoms): 596 to 864 s each on 8 vCPUs (Intel Xeon).", "single points in HSE06, DD-PBE0, HISS, with the search for lower states, in our DFT code, 13 runs (157 atoms): 43 to 68 s each on one H100.", "HSE06 relaxation and single point, in our DFT code, 2 runs (157 atoms): 31 to 43 s each on one H100.", "the whole cell's rough r²SCAN force constants, by finite differences, in our DFT code, 13 runs (157 atoms): 121 to 162 s each on one H100.", "r²SCAN saddle search and single point, in our DFT code, 11 runs (157 atoms): 298 to 846 s each on 8 vCPUs (AMD EPYC, Intel Xeon).", "HSE06 saddle search and single point, in our DFT code, 11 runs (157 atoms): 33 to 88 s each on one H100.", "the molecule H₂ in each method, in our DFT code (2 atoms): 312 s on 8 vCPUs (Intel Xeon)."]}